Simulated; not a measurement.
{"formula": "Cs2TeI6", "space_group": "Fm-3m", "property": "Seebeck coefficient against doping and temperature", "of": {"carriers": "holes"}, "method": {"name": "Boltzmann equation at a constant relaxation time, on HSE06's bands with spin–orbit coupling, as our own script fitted them to its levels and r²SCAN's", "program": "The DFT code and BoltzTraP2 26.3.1", "known_error": "In our only tests with gaps over 1 eV in r²SCAN, on three oxides and TiCoSb, whose gaps reach 2.2 eV, it fell short of all 14 measured coefficients, typically by a third."}, "notes": ["BoltzTraP2 interpolated the bands from 71 k-points that symmetry leaves distinct, and misses further points near the edges by about 2 meV.", "Each mass is that of one parabolic band with as many holes and the same conductivity or Seebeck coefficient.", "While one sign of carrier conducts, the coefficient depends on how the relaxation time changes with energy, and not on its length. The second set of values has scattering in proportion to the density of states, which in doped crystals missed measurements by more, nearly always falling short, and sometimes had the wrong sign.", "The highest power factor is sought among the dopings of 10¹⁷ to 10²¹ per cm³ that give the coefficient the carriers' own sign, and leave the Fermi level within 0.5 eV of the gap.", "Doping only moves the Fermi level in the static crystal's bands, which is crude at 10²¹ per cm³. Phonon drag and polarons are left out, and whether the crystal can be so doped or so heated isn't calculated.", "The remaining notes are on the crystal's structure and ground state.", "The gap of a halide in r²SCAN+rVV10 is typically 25 to 35% too narrow, by our tests.", "With spin–orbit coupling a gap in r²SCAN+rVV10 is usually too narrow, so it needn't be nearer the real one than the gap without."], "caution": "Some of these results are doubtful; see the notes after them.", "values": {"net_doping_per_cm3": [1e+18, 1e+19, 1e+20, 1e+21], "seebeck_coefficient_microvolt_per_K": {"300 K": [658, 460, 265, 81], "600 K": [718, 520, 321, 123], "900 K": [744, 547, 349, 148]}, "seebeck_coefficient_with_scattering_by_density_of_states_microvolt_per_K": {"300 K": [612, 415, 228, 74], "600 K": [698, 500, 303, 112], "900 K": [719, 533, 334, 136]}, "conductivity_over_relaxation_time_1e18_per_ohm_m_s": {"300 K": [0.018, 0.18, 1.7, 15], "600 K": [0.015, 0.15, 1.5, 13], "900 K": [0.013, 0.13, 1.2, 11]}, "undoped_seebeck_coefficient_microvolt_per_K": {"900 K": -688}, "undoped_seebeck_coefficient_with_scattering_by_density_of_states_microvolt_per_K": {"900 K": -885}, "undoped_conductivity_over_relaxation_time_1e18_per_ohm_m_s": {"900 K": 0.00099}, "undoped_carriers_of_each_sign_per_cm3": {"900 K": 1.1e+16}, "fermi_level_below_the_valence_band_top_eV": {"300 K": [-0.14, -0.08, -0.01, 0.08], "600 K": [-0.33, -0.21, -0.08, 0.07], "900 K": [-0.53, -0.35, -0.17, 0.04]}, "conductivity_mass_in_electron_masses": {"300 K": [1.6, 1.6, 1.6, 1.9], "600 K": [1.9, 1.9, 1.9, 2.2], "900 K": [2.2, 2.2, 2.3, 2.5]}, "seebeck_mass_in_electron_masses": {"300 K": [3.6, 3.6, 3.6, 2.8], "600 K": [2.8, 2.8, 2.8, 2.3], "900 K": [2.4, 2.4, 2.3, 2.0]}, "highest_power_factor_over_relaxation_time_1e10_W_per_m_K2_s": {"300 K": 15, "600 K": 23, "900 K": 26}, "doping_at_that_power_factor_per_cm3": {"300 K": 3e+20, "600 K": 5e+20, "900 K": 6e+20}, "seebeck_coefficient_at_that_power_factor_microvolt_per_K": {"300 K": 168, "600 K": 186, "900 K": 189}, "gap_of_these_bands_eV": 1.58}, "structure": {"cell": {"a": 11.683}, "sites": [["Cs", "8c", 0.25, 0.25, 0.25], ["Te", "4a", 0, 0, 0], ["I", "24e", 0.252, 0, 0]], "relaxed_in": "r²SCAN+rVV10", "starting_structure": "a calculated one from the Materials Project"}, "ground_state": {"method": "r²SCAN+rVV10", "program": "dft", "energy_above_hull_meV_per_atom": 0, "magnetic_order": "none"}, "notes_on_the_results": {"notes": ["The bands are r²SCAN's, corrected by a fit to HSE06's own levels at 33 k-points. Near the edges the fit misses a point that is left out of it by about 6 meV, on average.", "The bands have a gap of 1.58 eV, against a gap of 1.25 eV in r²SCAN with spin–orbit coupling.", "Within 0.3 eV of their top, the valence bands have maxima at X (3 valleys) and at Γ (one valley, shared by 2 bands, 0.11 eV lower). Valleys with a barrier of under 15 meV between them count as one.", "At 900 K and light doping, the undoped crystal's own electrons and holes shrink the second set's values, which then hang on the gap.", "The undoped values hang on the gap, and the coefficient above all on the assumption that electrons and holes have the same relaxation time. At 900 K they hold only for a perfect crystal, since a real one's defects can outnumber so few carriers. At 900 K the coefficient can be tens of μV/K off, since the sums count no state over 18 kT from the Fermi level. At 300 and 600 K the gap is too wide for the sums to give them."]}, "run_times": {"this_property": ["r²SCAN single point, 2 runs (9 atoms): 7 s (3×3×3 k-mesh) and 9 s (5×5×5 k-mesh) on 4 vCPUs (Intel Xeon).", "r²SCAN single point with band energies, 3 runs (9 atoms, 3×3×3 k-mesh): from 9 s (bands at 15 k-points) to 11 s (bands at 22 k-points) on 4 vCPUs (Intel Xeon), summing to 30 s.", "r²SCAN+SOC single point with band energies, 3 runs (9 atoms, 3×3×3 k-mesh): from 10 s (bands at 24 k-points) to 56 s (bands at 69 k-points) on 16 vCPUs (AMD EPYC), summing to 77 s.", "r²SCAN+SOC single point with band energies, 3 runs (9 atoms, 3×3×3 k-mesh, bands at 3 k-points): 10 to 31 s each on 4 vCPUs, summing to 56 s.", "Gaussian-process model of a hybrid's correction to the bands, 3 runs: 1 s each on 4 vCPUs (Intel Xeon), summing to 3 s.", "HSE06+SOC single point with band energies, 2 runs (9 atoms, 2×2×2 k-mesh, light settings): 2.9 min (bands at 12 k-points) and 8.7 min (bands at 18 k-points) on 16 vCPUs.", "BoltzTraP2, band interpolation and Boltzmann transport (9 atoms, 11 bands, 71 irreducible k-points): 4 s on 4 vCPUs (Intel Xeon).", "BoltzTraP2, band interpolation and search for valleys (9 atoms, 11 bands, 71 irreducible k-points): 2 s on 4 vCPUs (Intel Xeon).", "Together these used 3.6 vCPU-hours."]}}